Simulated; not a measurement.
{"formula": "Tl3La3US8", "space_group": "R-3m", "property": "band gap", "method": {"name": "HSE06, without phonons or spin–orbit coupling", "program": "dft", "known_error": "We have no test on such magnets, and in our tests on four magnetic dioxides of actinides HSE06 missed the measured gap by 0.3 eV on average."}, "notes": ["Whether the gap is direct is judged in the zone of the magnetic cell, which is twice as large as the crystal's primitive cell and folds its bands.", "Spin–orbit coupling, which is left out, splits a partly filled f shell, and may change this gap markedly.", "The remaining notes are on the crystal's structure and ground state.", "A partly filled 5f shell has several states in r²SCAN, and a calculation can end in one that is up to 0.1 eV per atom above the lowest, with another gap and another ranking of the magnetic orders.", "The ground state's moments on uranium are the spins alone, without the orbital moments that spin–orbit coupling brings. The real moments on uranium, and their order, may be quite different, or they may vanish.", "r²SCAN puts the filled 5f levels of uranium too high and the empty ones too low, so the real gap may be much wider than r²SCAN's.", "r²SCAN+rVV10 can choose the wrong magnetic order, or give one to a crystal that really has none."], "caution": "The crystal's structure or ground state is in some doubt; see the notes after the results.", "structure": {"cell": {"a": 8.436, "c": 22.074}, "sites": [["Tl", "9d", 0.5, 0, 0.5], ["La", "9e", 0.5, 0, 0], ["U", "3a", 0, 0, 0], ["S", "6c", 0, 0, 0.2641], ["S", "18h", 0.1576, 0.8424, 0.0663]], "relaxed_in": "r²SCAN+rVV10", "starting_structure": "a calculated one from the Alexandria database"}, "values": {"band_gap_eV": 2.42, "gap_type": "indirect", "least_direct_gap_eV": 2.57, "band_gap_with_spin_orbit_eV": null}, "ground_state": {"method": "r²SCAN+rVV10", "program": "dft", "energy_above_hull_meV_per_atom": 65, "band_gap_eV": 0.88, "band_gap_with_spin_orbit_eV": 0.77, "magnetic_order": "antiferromagnetic"}, "notes_on_the_results": {"notes": ["HSE06 with spin–orbit coupling isn't set up here for magnets. The change that the coupling makes in r²SCAN+rVV10 would leave a gap of 2.31 eV, but what it does to this partly filled shell there needn't hold in HSE06.", "The remaining notes are on the crystal's structure and ground state.", "A distortion to a lower symmetry strains the crystal by up to 0.2%, which is averaged out in the structure that is given.", "The ground state's band edges weren't searched for again with spin–orbit coupling, so its gap with that may be too wide."]}, "run_times": {"this_property": ["HSE06 single point with band energies, 2 runs (30 atoms, 8 k-points, bands at 5 k-points, spin-polarised): 42 to 53 min each on 32 vCPUs (Intel Xeon).", "PBEsol+U single point, with its SCF unconverged (30 atoms, 4 k-points, spin-polarised): 4.0 min on 4 vCPUs (Intel Xeon).", "PBEsol+U single point, 2 runs (30 atoms, 4 k-points, spin-polarised): 65 s to 15 min each on 4 vCPUs (Intel Xeon).", "PBEsol+U search for the lowest filling of the orbitals (30 atoms, 4 k-points, spin-polarised, light settings): 12 min on 4 vCPUs (Intel Xeon).", "Together these used 53 vCPU-hours."]}}